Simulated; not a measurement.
{"formula": "ScGe2TaO8", "space_group": "I-4m2", "property": "band gap", "method": {"name": "HSE06, without phonons or spin–orbit coupling, but for the values that name the coupling", "program": "dft"}, "notes": ["HSE06's band edges were sought on its k-mesh, at points where the ground state's bands lie at or near their edges, and where its own levels pointed to a narrower gap. So a place that symmetry doesn't fix is usually taken from those bands, and is only rough.", "The change that spin–orbit coupling makes to the gap is from HSE06 made self-consistent with it.", "Coordinates of k are in the reciprocal axes of the conventional cell."], "structure": {"cell": {"a": 6.572, "c": 6.209}, "sites": [["Sc", "2a", 0, 0, 0], ["Ge", "2b", 0, 0, 0.5], ["Ge", "2c", 0, 0.5, 0.25], ["Ta", "2d", 0, 0.5, 0.75], ["O", "8i", 0.1965, 0, 0.3125], ["O", "8i", 0.3163, 0, 0.9526]], "relaxed_in": "r²SCAN", "starting_structure": "a calculated one from the Alexandria database"}, "values": {"band_gap_eV": 5.57, "gap_type": "indirect", "valence_top_at": "Γ", "conduction_bottom_at": "zone-boundary point k = (0.5, 0.5, 0)", "least_direct_gap_eV": 5.97, "least_direct_gap_at": "near k = (0.25, 0, 0)", "band_gap_with_spin_orbit_eV": 5.56, "least_direct_gap_with_spin_orbit_eV": 5.86}, "ground_state": {"method": "r²SCAN", "program": "dft", "energy_above_hull_meV_per_atom": 76, "band_gap_eV": 4.36, "band_gap_with_spin_orbit_eV": 4.34, "magnetic_order": "none"}, "notes_on_the_results": {"on_the_method": {"known_error": "In our tests on 35 oxides of early transition metals to which it gave over 4 eV, HSE06's gap was always wider than the measured one, mostly an edge of absorption, by 1.0 eV on average."}}, "run_times": {"this_property": ["HSE06 single point with band energies, 2 runs (12 atoms, bands at 3 k-points): 11 s (3×3×3 k-mesh) and 15 s (32 k-points) on 16 vCPUs (AMD EPYC).", "HSE06+SOC single point with band energies (12 atoms, 3×3×3 k-mesh, bands at 3 k-points): 53 s on 16 vCPUs (AMD EPYC).", "Together these used 21 vCPU-minutes."]}}